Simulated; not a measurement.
{"formula": "MnS", "space_group": "P4/nmm", "property": "relaxed structure and ground state", "method": {"name": "PBEsol", "program": "VASP 6.6.1", "in_general": "The crystal is relaxed with density functional theory in VASP, a plane-wave PAW code, using PBEsol, a GGA functional, with spin. DFT starts from a learned potential's guess (PET-MAD or PET-OMat) where that lies near the starting structure, and from the starting structure too where the guess goes far. A few collinear magnetic orders are tried wherever a moment survives, and the relaxation keeps the starting symmetry unless such an order lowers it. All this is at 0 K, for perfectly ordered crystals, without zero-point energy, spin–orbit coupling, a Hubbard U or long-range dispersion forces. VASP gives the energies, forces and stresses, and our own optimiser moves the atoms and the cell, with the stress corrected for the finite cutoff.", "caveats": ["The ground state's runs didn't search the filling of the open d or f shell, so a state of lower energy, perhaps with a gap, may have been missed."]}, "values": {"volume_Å3_per_atom": 15.71, "density_g_per_cm3": 4.6, "formation_energy_eV_per_atom": -0.504, "band_gap_eV": 0.0, "magnetic_order": "antiferromagnetic", "net_spin_moment_μB_per_formula_unit": 0.0, "largest_atomic_spin_moment_μB": 3.01}, "structure": {"origin_choice": 2, "cell": {"a": 3.272, "c": 5.87}, "sites": [["Mn", "2c", 0.25, 0.25, 0.1332], ["S", "2c", 0.25, 0.25, 0.751]], "relaxed_in": "PBEsol", "starting_structure": "a measured one from the Crystallography Open Database", "before_relaxation": {"space_group": "Fm-3m", "cell": {"a": 5.224}, "sites": [["Mn", "4a", 0, 0, 0], ["S", "4b", 0.5, 0.5, 0.5]]}}, "measured": ["The calculation began from the structure of COD 9008675 (Wyckoff, Crystal Structures, volume 1, 1963)."], "notes_on_the_results": {"notes": ["Relaxed MnS: space group P4/nmm, 4 atoms in the primitive cell, 15.71 Å³ per atom, 4.60 g/cm³", "The crystal began in space group Fm-3m with 2 atoms in the primitive cell, and lost some of that symmetry.", "Neighbours: Mn has 5 S (1 at 2.24 and 4 at 2.41 Å) and 4 Mn at 2.79 Å [MnS₅ square pyramid]. S has 5 Mn (1 at 2.24 and 4 at 2.41 Å).", "The strongest bonds, judged by their lengths, form layers, and the shortest contact between those is Mn–S at 3.63 Å.", "DFT ends in this structure both from the starting structure and from a learned potential's guess.", "Formation energy: −0.504 eV per atom, from α-Mn (space group I-43m, taken as ferrimagnetic, unlike the real metal) and orthorhombic S₈ (space group Fddd).", "Magnetism: antiferromagnetic, with no net moment. Spins are opposed in all of the Mn–Mn pairs at 2.79 Å and in none at 3.27 Å. The spins form (001) layers 1.6 to 4.3 Å apart, two up and two down. In the usual cubic axes of the undistorted crystal, they are (100) layers. The pairs that S bridges at over 140° are Mn–S–Mn at 4.63 Å (147°), all parallel. The moments within atomic spheres, whose radii are about 0.4 of each atom's shortest bond and so grow with it, are Mn ±3.01 μB.", "This is the lowest state found from nine collinear starts. On one structure from earlier in the search, far from the final one, rougher runs with fewer k-points give the states these energies in meV per Mn, by the share of Mn–Mn pairs that are opposed: half at 3.59 Å and all at 5.08 Å (4.0 μB on Mn), −102; this order (1/3 at 3.59 Å and 1/3 at 5.08 Å), −29; 2/3 at 3.59 Å and none at 5.08 Å (4.0 μB on Mn), −9.2; parallel (3.9 μB on Mn), 0. With each relaxed and with the full k-points, this state lies 201 meV per Mn below parallel spins. The order that is lowest in the list ends 125 meV per Mn above this one.", "This order ends lower than in the list, after a relaxation that strains the crystal by up to 14.6% and shifts atoms by up to 0.59 Å.", "A start with parallel spins that is relaxed from this order's structure ends 125 meV per Mn above it. So the larger difference holds a change of structure, and isn't counted as a coupling of the spins.", "Band gap (PBEsol): none, so it is a metal. The density of states at the Fermi level, averaged over about 0.1 eV, is 0.36 per eV per atom."]}, "run_times": {"this_calculation": ["VASP, PBEsol single point, 16 runs (spin-polarised): from 9 s (2 atoms, 5×5×5 k-mesh, light settings) to 14 min (8 atoms, 36 k-points, light settings) on 16 vCPUs, summing to 22 min.", "The learned potential PET-OMat, finite-difference Hessian to precondition DFT's relaxation, 9 runs: from 8 s (2 atoms) to 16 s (8 atoms) on 4 vCPUs, summing to 86 s.", "VASP, PBEsol relaxation, 9 runs (spin-polarised): from 29 s (2 atoms, 12×12×12 k-mesh, 3 steps) to 8.9 min (8 atoms, 144 k-points, 13 steps) on 16 vCPUs, summing to 28 min.", "VASP, PBEsol single point with band energies (8 atoms, 392 k-points, bands at 111 k-points, spin-polarised): 2.7 min on 16 vCPUs (AMD EPYC).", "Together these used 14 vCPU-hours."]}}